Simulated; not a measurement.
{"fragment": "cyclo[C(CC)CCH(O)CCHCH]", "formula": "C8H3O", "face": "Mo(111)", "about": "Part of a network of reactions for the thermal atomic layer deposition of Mo on itself. The slab was cut from the crystal at rev-vdW-DF2's lattice (a = 3.149 Å), and is 9.7 Å thick, with its lowest 50% of atoms held. In rev-vdW-DF2 its surface energy is 8% above that of the lowest face that was tried, (110). In rev-vdW-DF2's tests of this slab with Cl, CO and an adatom, a finer k-mesh than the energies' moved an energy of adsorption by up to 0.03 eV (1.5%), a wider cell (where the site was the same) by 0.010 eV (0.6%), and more held layers by 0.06 eV (3.7%), where the percentages are of those energies' mean size.", "method": "Plane-wave PAW DFT. rev-vdW-DF2 made the structures and vibrations, from starts that learned potentials proposed, and r²SCAN+rVV10, optB88-vdW and RPBE are single points on those structures. optB88-vdW is close kin to rev-vdW-DF2, so their agreement shows little, and RPBE has no dispersion, so it binds large fragments too weakly. A star marks what is adsorbed. Each fragment is alone in its cell on a clean face, where a film that grows is crowded and rough. Energies are electronic, with no zero-point energy unless they say so. The slab is Mo84, with its lowest 42 atoms held, in a cell of 1.20 nm² by 25 Å, with a dipole correction. Its k-mesh is 2×2 shifted for structures and 3×3 shifted for energies, which are extrapolated from a Gaussian smearing of 0.2 eV. Each energy had a search for lower electronic states. rev-vdW-DF2's also tested for a magnet, and the other methods have spin only where it found one. Free molecules and solids were relaxed in rev-vdW-DF2 too, in cells and meshes of their own, and each method has one cutoff for them and the slab. Atoms count as bonded within 1.22 times the sum of their covalent radii plus 0.1 Å, and hollows of different stacking aren't told apart. Wavenumbers are with the slab held still, so by the reduced mass the stretch of a bond to one of its atoms is too low, by up to about half where that atom is much the lighter.", "search": "The learned potential PET-MAD relaxed 112 starts, which were made by docking it at random sites. It then tried 96 changes to the lowest. Another learned potential relaxed 144 more starts. DFT relaxed 3 of the proposed structures.", "known_errors": ["Against 9 binding energies of H, O and small molecules on Ru, Rh and Ir, derived from measurements, the mean absolute error was 0.33 eV (29% of the mean size) in rev-vdW-DF2, 0.49 (43%) in r²SCAN+rVV10, 0.33 (29%) in optB88-vdW and 0.29 (25%) in RPBE. In rev-vdW-DF2, all of them were too strong. RPBE's error is mostly that of NH₃ and two alkanes, which it binds too weakly or not at all. In rev-vdW-DF2, 7 differences between them of over 0.2 eV (0.61 on average) were 25% off, and 100% had the right sign. So rev-vdW-DF2 missed our pass mark (0.2 eV and 25%, with differences under 50% off and 85% right in sign). Trends between faces are barely tested. No measured case had a halogen, a precursor or a large ligand, or was on Mo or a compound.", "A random 75 early fragments were searched again, about three times as hard and from another seed. In rev-vdW-DF2 that found a state over 0.1 eV lower (3% of a mean formation energy) in 6 of them, by at most 0.8 eV. The larger ones among them had had about 50 to 65 starts on PET-MAD, where later ones have 112."], "first_starts_that_became_something_else_on_PET-MAD": {"CCHCHC(CC)CCHO*": 11, "cyclo[C(CC)CC(O)CCHCH]* + H*": 10, "cyclo[C(CC)CC(CHO)CHCH]*": 8, "cyclo[C(CC)C(CHO)CCHCH]*": 5, "others": 23}, "formation_energy_eV": {"reaction": "8 CH4(g) + H2O(g) → cyclo[C(CC)CCH(O)CCHCH]* + 15.5 H2(g)", "rev-vdW-DF2": 7.64, "r²SCAN+rVV10": 8.66, "optB88-vdW": 7.85, "RPBE": 10.77, "range": "3.13 eV, 36% of their mean size (1.02 eV without RPBE)", "signs": "agree"}, "in_rev-vdW-DF2": {"bonded": "C to 4 Mo (×2); C to 1 Mo (×3); C to 3 Mo (×2); O to 2 Mo", "bonds_to_the_slab_Å": {"C1–Mo(s)": [2.19, 2.24, 2.25, 2.3], "C2–Mo(s)": [2.2, 2.38, 2.51, 2.62], "C3–Mo(s)": [2.21], "C4–Mo(s)": [2.18, 2.4, 2.46], "O7–Mo(s)": [2.16, 2.21], "C8–Mo(s)": [2.36, 2.39, 2.47], "C9–Mo(s)": [2.29], "C11–Mo(s)": [2.29]}, "own_bonds_Å": {"C1–C2": 1.42, "C2–C3": 1.5, "C3–C4": 1.45, "C4–C5": 1.52, "C5–O7": 1.46, "C5–C8": 1.54, "C8–C9": 1.46, "C3–C11": 1.46, "C9–C11": 1.45}, "bader_charge_e": -3.25, "bader_charges_e": {"C1": -0.81, "C2": -0.51, "C3": -0.1, "C4": -0.51, "C5": 0.46, "O7": -1.09, "C8": -0.53, "C9": -0.15, "C11": -0.15}, "work_function_eV": {"clean": 4.27, "with_it": 4.16}, "d_band_centre_of_the_bonded_atoms_when_clean_eV": -0.16, "largest_move_of_a_slab_atom_Å": 0.25, "wavenumbers_cm-1": "132 194 208 271 314 322 327 367 377 398 439 449 505 525 566 620 639 718 743 811 839 919 948 970 994 1069 1133 1185 1223 1248 1271 1279 1318 2908 3041 3102", "poses_and_their_eV_above_it_on_the_structures_mesh": [["C to 4 Mo (×2); C to 1 Mo (×3); C to 3 Mo (×2); O to 2 Mo", 0.0], ["C to 4 Mo; C to 3 Mo (×3); C to 1 Mo (×3); O to 2 Mo", 0.14]], "structure_Å": "C1 0.00 0.00 0.61; C2 -1.37 -0.24 0.88; C3 -2.31 -1.09 1.69; C4 -3.66 -0.94 1.18; C5 -4.75 -1.85 1.73; H6 -4.82 -1.80 2.83; O7 -6.06 -1.45 1.23; C8 -4.21 -3.22 1.30; C9 -2.95 -3.46 2.01; H10 -2.64 -4.47 2.28; C11 -2.02 -2.39 2.29; H12 -1.07 -2.60 2.79; Mo(s) -0.55 -0.64 -1.47; Mo(s) 1.22 1.42 -0.64; Mo(s) -1.33 1.79 0.05; Mo(s) 1.84 -1.06 0.08; Mo(s) -3.12 -0.05 -0.73; Mo(s) -2.30 -2.53 0.02; Mo(s) -5.50 0.28 0.07; Mo(s) -7.20 -1.60 -0.65; Mo(s) -3.88 -4.49 -0.66; Mo(s) -6.25 -3.93 0.12"}, "run_times": ["a search for a fragment's poses with the learned potential PET-MAD (96 atoms): 1,193 s on 16 vCPUs (Intel Xeon).", "relaxations with a learned potential, and not DFT (96 atoms): 20 s on one shared H100.", "rev-vdW-DF2 relaxation of a slab, 4 runs (84 to 96 atoms): 71 to 168 s each on 16 vCPUs (AMD EPYC, Intel Xeon).", "rev-vdW-DF2 single point on a slab, with a search for lower electronic states, 3 runs (84 to 96 atoms): 55 to 929 s each on 16 vCPUs (AMD EPYC, Intel Xeon).", "r²SCAN+rVV10 single point on a slab, with a search for lower electronic states, 2 runs (84 to 96 atoms): 183 to 219 s each on 16 vCPUs (AMD EPYC).", "optB88-vdW single point on a slab, with a search for lower electronic states, 2 runs (84 to 96 atoms): 81 to 86 s each on 16 vCPUs (AMD EPYC, Intel Xeon).", "RPBE single point on a slab, with a search for lower electronic states, 2 runs (84 to 96 atoms): 168 to 211 s each on 16 vCPUs (Intel Xeon).", "rev-vdW-DF2 force constants of an adsorbate by finite differences in the DFT code, 2 runs (96 atoms): 722 to 1,327 s each on 16 vCPUs (AMD EPYC, Intel Xeon)."]}